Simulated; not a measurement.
{"formula": "Hf2MoZn2", "space_group": "Cmmm", "property": "plasma frequency and Fermi velocity", "method": {"name": "r²SCAN", "program": "The DFT code and BoltzTraP2 26.3.1", "known_error": "In our tests on 28 metals, its plasma frequencies missed the measured ones by 13% in the median and were mostly too high, most of all in the magnets Fe and FeSn, at 1.7 and 2.6 times the measured."}, "notes": ["BoltzTraP2 interpolated the bands from 994 irreducible k-points. The sums over the Fermi surface are at 300 K, without spin–orbit coupling. The plasma frequency is Drude's, unscreened. All electrons are taken to have one mean free path λ, which isn't calculated. Correlations that make electrons heavier are left out."], "values": {"plasma_frequency_eV": 4.5, "rms_fermi_velocity_1e5_m_per_s": 4.33, "resistivity_times_mean_free_path_1e-16_ohm_m2": 11.4, "lowest_plasma_frequency_eV": 2.55, "highest_plasma_frequency_eV": 5.64, "resistivity_times_mean_free_path_along_best_axis_1e-16_ohm_m2": 7.68, "resistivity_times_mean_free_path_along_worst_axis_1e-16_ohm_m2": 30.8}, "structure": {"cell": {"a": 3.657, "b": 14.37, "c": 3.369}, "sites": [["Hf", "4i", 0, 0.1062, 0], ["Mo", "2c", 0.5, 0, 0.5], ["Zn", "4j", 0, 0.303, 0.5]], "relaxed_in": "r²SCAN", "starting_structure": "a calculated one from the Alexandria database"}, "ground_state": {"method": "r²SCAN", "program": "dft", "energy_above_hull_meV_per_atom": 100, "magnetic_order": "none"}, "notes_on_the_results": {"notes": ["The plasma frequency is 5.64 eV along a, 4.73 along c and 2.55 along b, with a root mean square of 4.50. On their own k-mesh, these sums have 0.73 states per eV and atom at the Fermi level.", "The resistivity times λ is 7.68 × 10⁻¹⁶ Ω m² along a, 9.87 along c and 30.8 along b, with a harmonic mean of 11.4."]}, "run_times": {"this_property": ["r²SCAN single point with band energies, 4 runs (5 atoms, 512 k-points): from 20 s (bands at 162 k-points) to 33 s (bands at 402 k-points) on 4 vCPUs (Intel Xeon), summing to 1.8 min.", "r²SCAN single point with band energies (5 atoms, 512 k-points, bands at 994 k-points): 8 s on 16 vCPUs (AMD EPYC).", "BoltzTraP2, band interpolation and Boltzmann transport, 3 runs (5 atoms, 6 bands): from 6 s (162 irreducible k-points) to 11 s (994 irreducible k-points) on 4 vCPUs (AMD EPYC), summing to 24 s.", "Together these used 11 vCPU-minutes."]}}